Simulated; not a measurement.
{"formula": "Ca2Rh3IrSi4", "space_group": "P-4m2", "property": "plasma frequency and Fermi velocity", "method": {"name": "r²SCAN", "program": "The DFT code and BoltzTraP2 26.3.1", "known_error": "In our tests on 28 metals, its plasma frequencies missed the measured ones by 13% in the median and were mostly too high, most of all in the magnets Fe and FeSn, at 1.7 and 2.6 times the measured."}, "notes": ["BoltzTraP2 interpolated the bands from 312 irreducible k-points. The sums over the Fermi surface are at 300 K, without spin–orbit coupling. The plasma frequency is Drude's, unscreened. All electrons are taken to have one mean free path λ, which isn't calculated. Correlations that make electrons heavier are left out."], "structure": {"cell": {"a": 4.101, "c": 9.887}, "sites": [["Ca", "2g", 0, 0.5, 0.2516], ["Rh", "1a", 0, 0, 0], ["Rh", "2g", 0, 0.5, 0.6275], ["Ir", "1b", 0.5, 0.5, 0], ["Si", "1c", 0.5, 0.5, 0.5], ["Si", "1d", 0, 0, 0.5], ["Si", "2g", 0, 0.5, 0.8745]], "relaxed_in": "r²SCAN", "starting_structure": "a calculated one from the Alexandria database"}, "values": {"plasma_frequency_eV": 4.27, "rms_fermi_velocity_1e5_m_per_s": 5.22, "resistivity_times_mean_free_path_1e-16_ohm_m2": 15.1, "lowest_plasma_frequency_eV": 2.42, "highest_plasma_frequency_eV": 4.94, "resistivity_times_mean_free_path_along_best_axis_1e-16_ohm_m2": 11.4, "resistivity_times_mean_free_path_along_worst_axis_1e-16_ohm_m2": 43.0}, "ground_state": {"method": "r²SCAN", "program": "dft", "energy_above_hull_meV_per_atom": 82, "magnetic_order": "none"}, "notes_on_the_results": {"notes": ["The plasma frequency is 4.94 eV in the ab plane and 2.42 along c, with a root mean square of 4.27. On their own k-mesh, these sums have 0.43 states per eV and atom at the Fermi level.", "The resistivity times λ is 11.4 × 10⁻¹⁶ Ω m² in the ab plane and 43.0 along c, with a harmonic mean of 15.1."]}, "run_times": {"this_property": ["r²SCAN single point with band energies (10 atoms, 256 k-points, bands at 56 k-points): 19 s on 4 vCPUs (AMD EPYC).", "r²SCAN single point with band energies, 4 runs (10 atoms, 256 k-points): from 10 s (bands at 135 k-points) to 30 s (bands at 320 k-points) on 16 vCPUs, summing to 77 s.", "BoltzTraP2, band interpolation and Boltzmann transport, 3 runs (10 atoms, 9 bands): from 5 s (56 irreducible k-points) to 6 s (312 irreducible k-points) on 4 vCPUs, summing to 16 s.", "Together these used 23 vCPU-minutes."]}}